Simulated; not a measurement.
{"formula": "Sr3TaAs3O", "space_group": "Pnma", "property": "dielectric response", "method": {"name": "r²SCAN perturbation theory for the field, and r²SCAN+rVV10 finite displacements for the vibrations, at 0 K", "program": "dft", "known_error": "In our tests against measurements, in r²SCAN, electronic permittivities over 5, in transition metals' compounds, were typically 16% too high (12 crystals), and static ones under 20 in those compounds were 13% off (10, mostly measured at room temperature)."}, "notes": ["The indices and the reflectance, at normal incidence, hold well below the gap and above the vibrations, and the polarisability is by Clausius and Mossotti's relation. A single permittivity is a mean over directions, and the single index and the reflectance follow from the mean electronic permittivity. The principal indices are listed lowest first, and the birefringence is their spread.", "Tensors have x along a and y in the plane of a and b, and a Born tensor is that of the atom at its site's listed position, with a row for each direction of the field. An element's sites are numbered in the structure's order.", "The listed frequencies are harmonic, at Γ and transverse, with each degenerate set given once. Stability away from Γ wasn't calculated.", "The values leave out spin–orbit coupling.", "The remaining notes are on the crystal's structure and ground state.", "The gap in r²SCAN+rVV10 is typically 20 to 30% too narrow, by our tests."], "values": {"static_permittivity": 11.8, "electronic_permittivity": 6.67, "ionic_permittivity": 5.17, "refractive_index": 2.58, "principal_refractive_indices": [2.36, 2.658, 2.715], "birefringence": 0.355, "reflectance_below_the_gap": 0.195, "electronic_polarisability_Å3_per_formula_unit": 34.5, "static_permittivity_tensor": [[9.58, 0, 0], [0, 13.3, 0], [0, 0, 12.6]], "electronic_permittivity_tensor": [[5.57, 0, 0], [0, 7.37, 0], [0, 0, 7.07]], "born_charges_e": [{"site": "Sr1", "mean": 2.79, "tensor": [[2.54, 0, -0.39], [0, 3.23, 0], [-0.02, 0, 2.61]]}, {"site": "Sr2", "mean": 2.26, "tensor": [[2.47, -0.33, -0.2], [-0.03, 2.05, -0.59], [-0.08, -0.28, 2.24]]}, {"site": "Ta", "mean": 2.16, "tensor": [[1.28, 0, 0.09], [0, 3.07, 0], [-0.11, 0, 2.13]]}, {"site": "As1", "mean": -2.46, "tensor": [[-1.7, 0, 0.18], [0, -1.88, 0], [0.26, 0, -3.8]]}, {"site": "As2", "mean": -2.46, "tensor": [[-1.84, -0.24, 0.11], [-0.47, -3.44, 0.76], [0.19, 1.02, -2.09]]}, {"site": "O", "mean": -2.09, "tensor": [[-3.38, 0, 0.05], [0, -1.64, 0], [-0.16, 0, -1.24]]}], "infrared_active_frequencies_cm-1": [40, 58, 62, 80, 85, 89, 91, 104, 111, 116, 119, 122, 124, 126, 129, 136, 137, 143, 146, 146, 149, 152, 158, 165, 166, 262, 263, 270, 272, 274, 324, 334, 349, 673, 676], "permittivity_that_each_adds": [0.02, 0.17, 0.01, 0.02, 0.41, 0.1, 0.0, 0.03, 0.09, 0.05, 0.77, 0.06, 0.99, 0.03, 0.03, 0.09, 0.07, 0.01, 0.52, 0.03, 0.07, 0.06, 0.26, 0.4, 0.02, 0.12, 0.02, 0.08, 0.22, 0.0, 0.15, 0.0, 0.17, 0.11, 0.0], "other_optical_frequencies_cm-1": [24, 35, 55, 56, 57, 57, 61, 62, 69, 70, 72, 73, 84, 84, 84, 95, 97, 100, 110, 111, 114, 116, 116, 119, 120, 124, 127, 129, 129, 130, 132, 140, 143, 145, 145, 147, 149, 150, 156, 156, 159, 163, 166, 170, 258, 259, 265, 266, 270, 274, 275, 322, 325, 348, 352, 357, 672, 672], "highest_polar_longitudinal_frequency_cm-1": 694}, "structure": {"cell": {"a": 6.392, "b": 10.68, "c": 12.94}, "sites": [["Sr", "4c", 0.2321, 0.25, 0.1287], ["Sr", "8d", 0.2471, 0.5436, 0.3717], ["Ta", "4c", 0.1584, 0.25, 0.5488], ["As", "4c", 0.2366, 0.25, 0.3642], ["As", "8d", 0.2378, 0.5481, 0.1238], ["O", "4c", 0.3657, 0.25, 0.9456]], "relaxed_in": "r²SCAN+rVV10", "starting_structure": "a measured one from the Crystallography Open Database"}, "ground_state": {"method": "r²SCAN+rVV10", "program": "dft", "energy_above_hull_meV_per_atom": 0, "magnetic_order": "none"}, "notes_on_the_results": {"notes": ["Of the 5.17 that the ions add to the mean permittivity, 0.99 comes from the vibration at 124 cm⁻¹ (kinetic energy 69% Sr, 16% Ta and 14% As), 0.77 from that at 119 cm⁻¹ (59% As and 39% Sr) and 0.52 from that at 146 cm⁻¹ (54% As and 45% Sr). The lowest vibration that adds 0.1 or more is at 58 cm⁻¹ (53% Sr and 46% As), and adds 0.17. The polar vibrations' mean frequency, weighted by what each adds and taken over inverse squares, is 123 cm⁻¹.", "The lowest optical vibration's kinetic energy is 38% As, 37% Sr and 23% Ta, and the highest one's 93% O.", "The structure's symmetry forbids piezoelectricity."]}, "run_times": {"this_property": ["r²SCAN+rVV10 finite-difference Γ-point phonons with their ground state (32 atoms, 24 k-points): 8.0 min on 16 vCPUs (AMD EPYC).", "r²SCAN DFPT permittivity and Born charges with their ground state (32 atoms, 24 k-points, further k-points of its own for the field's response): 85 s on 16 vCPUs (AMD EPYC).", "Together these used 2.5 vCPU-hours."]}}